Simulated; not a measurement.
{"material": "amorphous Ge₄₄Ag₂₁Te₃₅", "nominal_atomic_percent": {"Ag": 21.0, "Ge": 44.0, "Te": 35.0}, "how_its_cells_were_made": "The learned potential PET-MAD-S 1.6 cooled 6 melts of about 100 atoms (starting temperature 1000 to 1100 K) at 7.5 to 8.5 K/ps, under 1 GPa and with its pressure corrected to DFT's, to 45% of their starting temperature, and then to 300 K in a few ps. VASP, in r²SCAN+rVV10 without spin, then relaxed each glass's atoms and volume at 0 K. The melts were cooled under a load, which was chosen to bring six trial glasses near their measured densities. So fast a quench leaves more disorder than a real glass has, and the composition may really crystallise or unmix.", "cell": "Number 5 of 6. One cell's values scatter about the glass's.", "atoms_in_the_cell": {"Ag": 20, "Ge": 43, "Te": 34}, "structure": {"method": "A learned potential's quench, last relaxed in r²SCAN+rVV10 by our DFT code.", "cubic_cell_side_angstrom": 13.638, "positions_angstrom": {"Ag": [[10.14, 2.65, 7.41], [4.22, 2.72, 3.61], [2.47, 4.33, 1.97], [12.75, 4.67, 11.19], [10.18, 10.84, 4.04], [8.79, 0.51, 1.56], [5.11, 5.09, 7.63], [0.75, 0.43, 5.5], [10.83, 2.84, 10.07], [2.87, 8.46, 11.08], [0.89, 9.12, 4.11], [8.1, 12.81, 12.6], [1.75, 3.64, 11.19], [1.79, 5.76, 6.34], [2.37, 1.01, 10.3], [12.43, 8.78, 11.32], [11.61, 5.23, 0.19], [9.85, 7.44, 12.68], [12.78, 11.83, 4.5], [8.19, 8.94, 9.38]], "Ge": [[12.68, 12.81, 0.43], [10.56, 2.89, 1.16], [0.34, 11.73, 2.21], [8.53, 2.57, 5.37], [0.92, 8.32, 12.91], [13.01, 3.35, 4.18], [6.24, 6.64, 12.54], [0.88, 2.71, 7.09], [9.13, 4.58, 9.07], [3.52, 8.96, 4.71], [6.56, 9.72, 1.11], [8.51, 2.98, 2.8], [11.19, 8.98, 7.41], [0.0, 9.67, 7.7], [0.42, 0.54, 8.39], [8.13, 8.35, 6.73], [8.25, 11.19, 6.09], [6.04, 2.93, 12.79], [3.97, 9.43, 7.22], [3.79, 4.27, 13.09], [5.71, 11.71, 13.0], [12.21, 5.23, 2.73], [11.75, 12.68, 10.27], [6.29, 0.94, 7.33], [11.39, 0.71, 1.92], [4.92, 5.24, 2.34], [7.41, 4.98, 1.86], [9.98, 4.96, 11.78], [10.97, 11.07, 0.06], [1.87, 3.38, 4.78], [13.39, 2.17, 10.32], [10.37, 6.44, 4.04], [2.95, 1.85, 12.83], [6.89, 8.16, 4.48], [12.45, 0.58, 12.05], [7.95, 1.37, 9.25], [9.56, 6.89, 10.03], [2.18, 13.39, 2.06], [11.52, 0.6, 8.32], [4.11, 10.68, 11.27], [7.77, 4.69, 13.02], [3.9, 13.36, 0.25], [4.65, 11.3, 8.83]], "Te": [[1.98, 7.96, 8.27], [9.89, 11.12, 11.27], [2.21, 12.46, 12.01], [3.24, 0.18, 4.35], [11.67, 8.63, 4.72], [3.83, 0.08, 8.0], [5.62, 10.44, 3.77], [4.83, 6.46, 4.74], [5.91, 3.13, 5.84], [6.11, 0.63, 11.32], [8.94, 5.78, 6.18], [1.0, 6.2, 3.65], [12.39, 4.26, 6.62], [0.1, 10.9, 10.05], [11.8, 0.98, 4.53], [11.86, 8.59, 0.49], [1.88, 9.67, 1.44], [8.92, 11.44, 1.76], [1.06, 2.01, 1.13], [0.8, 5.55, 13.34], [4.72, 7.52, 0.89], [1.37, 11.2, 6.09], [7.33, 11.53, 8.66], [6.26, 1.73, 1.69], [9.91, 1.48, 12.54], [12.13, 6.78, 9.43], [2.63, 4.06, 8.49], [7.45, 13.62, 5.12], [4.21, 6.02, 11.0], [5.83, 7.7, 8.16], [6.72, 3.75, 9.68], [7.44, 8.91, 12.12], [10.84, 11.79, 6.79], [8.46, 7.46, 2.27]]}}, "density": {"method": "The volume that VASP's r²SCAN+rVV10 gave after the learned potential's quench.", "known_error": "It was about 4% under the measured density in 32 chalcogenide glasses and films.", "g_per_cm3": 6.3}, "thermal_conductivity": {"method": "Calculated by the harmonic theory of Allen and Feldman, in r²SCAN+rVV10 without spin, by our plane-wave PAW DFT code. That relaxed the cell's atoms again at its volume, to 0.003 eV/Å, and found its force constants by perturbation theory, at 420 eV and Γ. They were interpolated to 4×4×4 wavevectors. The long-ranged forces of the Born charges are left out in this cell, where the filled and empty levels at that k-point, which may be a defect's, lie within 0.5 eV, and the levels there are smeared by 0.05 eV. A mode's diffusivity sums its couplings to the others by the heat flux, and we gave that sum's delta function a Gaussian's standard deviation of 0.35 meV, which is four spacings of the lower half of the modes. The modes have Bose–Einstein statistics, and the structure is frozen at every temperature. Anharmonicity, the long free paths of sound waves, any electrons' heat and a film's interfaces are left out.", "known_error": "It usually reads low, and it failed its check on changes. For about 35 chalcogenide glasses and films at room temperature, it gave a median of about 0.75 of the measured value, and 0.6 to 1.15 for eight in ten. Most bulk selenides read about 0.7, as did Ge₂Sb₂Te₅, the best-measured film, while one laboratory's films and two Te-rich glasses mostly read high. It followed the changes among bulk Ge–Ga–Se glasses, but among like tellurides it did worse than assuming none. Other temperatures are unchecked, and many such glasses soften or crystallise below 600 K.", "at_300_k_w_per_m_k": 0.204, "along_x_y_and_z_at_300_k_w_per_m_k": [0.183, 0.223, 0.207], "by_temperature_w_per_m_k": {"100 K": 0.188, "150 K": 0.197, "200 K": 0.201, "250 K": 0.203, "300 K": 0.204, "400 K": 0.205, "500 K": 0.206, "600 K": 0.206}}, "run_times": ["r²SCAN+rVV10 relaxation, perturbation theory and Allen–Feldman sums in our DFT code (97 atoms): 3,132 s on 16 vCPUs (AMD EPYC)."]}